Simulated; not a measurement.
{"formula": "C12H10Cl2N2O2", "space_group": "P-1", "property": "relaxed structure and formation energy", "method": {"name": "r²SCAN+rVV10", "program": "dft", "known_error": "On molecular and organic crystals with hydrogen in our tests, none with a Hubbard U, it put 14 formation energies 0.1 eV per atom below their measured enthalpies, and made volumes 5% too small, on average. Its competing phases and elements may have used any of our builds. Put on one zero, their energies agreed within 0.13 meV per atom in nine of ten, but about one magnetic run in fifty ended in another state."}, "notes": ["The hull is built from a list of measured and predicted phases of these elements, in the same method. Most of those were relaxed by a learned potential and then loosely by DFT, which in a few left the potential's cell as it was.", "The formation energy leaves out zero-point energy, which matters with so much hydrogen.", "The cohesive energy is relative to free atoms, and not to free molecules.", "An organic compound can lie far above the hull and still keep, since its bonds change only over high barriers.", "The groups are judged by their atoms' distances, and leave out bonds to metals.", "A label such as C1 counts that element's sites, in the structure's order.", "The formation energy is relative to graphite, H₂ molecules, O₂ molecules, N₂ molecules and Cl₂ molecules.", "Our list of phases has no other structure of this formula, so none was compared.", "In a crystal of molecules, the gap in r²SCAN+rVV10 was typically 35 to 45% narrower than by G₀W₀ in our tests."], "structure": {"cell": {"a": 8.01, "b": 8.227, "c": 10.08, "alpha": 77.03, "beta": 84.35, "gamma": 67.74}, "sites": [["C", "2i", 0.0322, 0.2909, 0.4431], ["C", "2i", 0.0381, 0.1503, 0.1576], ["C", "2i", 0.0426, 0.7239, 0.0763], ["C", "2i", 0.0782, 0.811, 0.9485], ["C", "2i", 0.1072, 0.325, 0.8987], ["C", "2i", 0.188, 0.1991, 0.1346], ["C", "2i", 0.2225, 0.2857, 0.0052], ["C", "2i", 0.3006, 0.0624, 0.3558], ["C", "2i", 0.3517, 0.8522, 0.5442], ["C", "2i", 0.4199, 0.8903, 0.4099], ["C", "2i", 0.4245, 0.686, 0.6487], ["C", "2i", 0.4185, 0.2073, 0.6566], ["H", "2i", 0.0105, 0.0802, 0.2569], ["H", "2i", 0.0129, 0.3246, 0.543], ["H", "2i", 0.0712, 0.3905, 0.3703], ["H", "2i", 0.092, 0.7129, 0.5889], ["H", "2i", 0.1371, 0.3892, 0.7979], ["H", "2i", 0.1946, 0.85, 0.9314], ["H", "2i", 0.3497, 0.6999, 0.7444], ["H", "2i", 0.3958, 0.1378, 0.7605], ["H", "2i", 0.4165, 0.5719, 0.615], ["H", "2i", 0.4337, 0.3455, 0.3334], ["O", "2i", 0.3104, 0.1666, 0.2337], ["O", "2i", 0.3082, 0.3545, 0.6064], ["N", "2i", 0.1773, 0.1183, 0.4514], ["N", "2i", 0.2059, 0.9892, 0.5682], ["Cl", "2i", 0.1865, 0.6768, 0.2094], ["Cl", "2i", 0.4124, 0.3407, 0.9759]], "relaxed_in": "r²SCAN+rVV10", "before_relaxation": {"source": "a measured one from the Crystallography Open Database", "space_group": "P-1", "cell": {"a": 8.018, "b": 8.505, "c": 10.365, "alpha": 74.56, "beta": 83.96, "gamma": 67.3}, "sites": [["C", "2i", 0.033, 0.2878, 0.4522], ["C", "2i", 0.0338, 0.1535, 0.1626], ["C", "2i", 0.0389, 0.7298, 0.0702], ["C", "2i", 0.0778, 0.8126, 0.9434], ["C", "2i", 0.1096, 0.32, 0.9045], ["C", "2i", 0.1823, 0.204, 0.1396], ["C", "2i", 0.2201, 0.2854, 0.011], ["C", "2i", 0.2948, 0.0673, 0.3598], ["C", "2i", 0.3528, 0.8516, 0.5435], ["C", "2i", 0.4135, 0.8965, 0.4094], ["C", "2i", 0.4292, 0.6822, 0.6457], ["C", "2i", 0.4321, 0.1992, 0.6614], ["H", "2i", 0.009, 0.0963, 0.2502], ["H", "2i", 0.0286, 0.3182, 0.5376], ["H", "2i", 0.0564, 0.3774, 0.3794], ["H", "2i", 0.083, 0.7178, 0.5631], ["H", "2i", 0.1347, 0.3762, 0.8167], ["H", "2i", 0.1797, 0.846, 0.9289], ["H", "2i", 0.3626, 0.6912, 0.73], ["H", "2i", 0.4152, 0.1434, 0.7515], ["H", "2i", 0.4185, 0.5875, 0.6143], ["H", "2i", 0.4431, 0.3437, 0.3398], ["O", "2i", 0.2986, 0.1801, 0.2395], ["O", "2i", 0.3213, 0.3455, 0.6152], ["N", "2i", 0.177, 0.1174, 0.4561], ["N", "2i", 0.2105, 0.9841, 0.571], ["Cl", "2i", 0.1788, 0.6861, 0.2032], ["Cl", "2i", 0.4084, 0.3425, 0.9823]]}}, "values": {"formation_energy_eV_per_atom": -0.135, "energy_above_hull_meV_per_atom": 356, "cohesive_energy_eV_per_atom": 4.91, "band_gap_eV": 3.45, "gap_is_direct": true, "least_direct_gap_eV": 3.45, "density_g_per_cm3": 1.58, "volume_Å3_per_atom": 10.7, "magnetic_order": "none", "covalent_groups_of_non_metals_per_formula_unit": {"C12H10Cl2N2O2": 1}, "dimensions_of_bonding": 0, "is_polar": false, "nearest_neighbours_Å": {"C–H": 1.08, "C–O": 1.23, "C–N": 1.33, "C–C": 1.39, "C–Cl": 1.73}, "neighbours": {"C1": "3 H at 1.09 Å and 1 N at 1.45 Å", "C2, C4 and C5": "1 H at 1.08 Å and 2 C at 1.39 Å (C–C–C 119 to 120°)", "C3 and C7": "2 C at 1.39 to 1.40 Å (121 to 122° apart) and 1 Cl at 1.73 to 1.74 Å", "C6": "1 O at 1.38 Å and 2 C at 1.39 and 1.40 Å", "C8": "1 N at 1.33 Å, 1 O at 1.35 Å and 1 C at 1.39 Å", "C9": "1 N at 1.33 Å and 2 C at 1.42 and 1.48 Å", "C10": "3 C (1 at 1.39, 1 at 1.42 and 1 at 1.43 Å)", "C11": "3 H at 1.09 Å and 1 C at 1.48 Å", "C12": "1 H at 1.11 Å, 1 O at 1.23 Å and 1 C at 1.43 Å (O–C–C 125°)", "H1, H2, H3, H4, H5, H6, H7, H8, H9 and H10": "1 C at 1.08 to 1.11 Å", "O1": "2 C at 1.35 and 1.38 Å (120° apart)", "O2": "1 C at 1.23 Å", "N1": "2 C at 1.33 and 1.45 Å and 1 N at 1.37 Å", "N2": "1 C at 1.33 Å and 1 N at 1.37 Å (C–N–N 106°)", "Cl1 and Cl2": "1 C at 1.73 to 1.74 Å"}, "lowest_mixture_of_other_formulas": [{"formula": "NH4Cl", "space_group": "P-43m", "share_of_atoms": 0.429, "formation_energy_eV_per_atom": -0.706, "structure_is_from": "the Materials Project"}, {"formula": "C", "share_of_atoms": 0.411}, {"formula": "H2O", "space_group": "R-3", "share_of_atoms": 0.107, "formation_energy_eV_per_atom": -1.067, "structure_is_from": "the Materials Project"}, {"formula": "CO2", "space_group": "Pa-3", "share_of_atoms": 0.054, "formation_energy_eV_per_atom": -1.384, "structure_is_from": "the Materials Project"}], "energy_above_that_mixture_meV_per_atom": 356}, "measured": ["Measured at 113 K: a = 8.018 Å, b = 8.505 Å, c = 10.365 Å, α = 74.56°, β = 83.96° and γ = 67.30° (Shen et al., Acta Crystallographica E, 2011; COD 2232625). The relaxed volume is 4.7% smaller. In the measured cell, the relaxed fractional coordinates put every atom but H within 0.15 Å of its measured place, and every H within 0.28 Å. A measured place of H is often rough, above all where it was found with X-rays, which hardly see H and put it too near the atom that it is bonded to."], "notes_on_the_results": {"notes": ["DFT reaches this structure both by itself and after a learned potential has taken the relaxation's first steps. No distortion of lower symmetry was looked for, except any that an order of spins or orbitals brings, so the crystal may be unstable against one.", "The strongest bonds, judged by their lengths, form separate C₁₂H₁₀O₂N₂Cl₂ groups, and the shortest contact between those is H–O at 2.26 Å. Between atoms other than H it is C–O at 3.13 Å.", "No moments survive from a start with parallel spins.", "The band gap is direct, at the zone-boundary point k = (0.5, 0.5, 0.5). The valence bands are as high at the zone-boundary point k = (0.5, 0.5, 0), to within 0.01 eV. Here k is in the reciprocal axes of the conventional cell."]}, "run_times": {"relaxation_and_ground_state": ["The learned potential PET-MAD, first guess at the structure, which DFT may not use (56 atoms): 49 s on 4 vCPUs (AMD EPYC).", "r²SCAN+rVV10 single point, 2 runs (56 atoms, 18 k-points, spin-polarised): 10 to 11 s each on 16 vCPUs (AMD EPYC).", "r²SCAN+rVV10 relaxation, 5 runs (56 atoms): from 8 s (18 k-points, 2 steps) to 43 s (18 k-points, 17 steps) on 16 vCPUs (AMD EPYC), summing to 1.8 min.", "r²SCAN+rVV10 single point with band energies, 3 runs (56 atoms, 18 k-points): from 9 s (bands at 15 k-points) to 24 s (bands at 98 k-points) on 16 vCPUs (AMD EPYC), summing to 49 s.", "Together these used 51 vCPU-minutes."]}}